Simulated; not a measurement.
{"formula": "HfPdGa2", "space_group": "P4/mmm", "property": "Bader charges", "method": {"name": "r²SCAN, with Bader's analysis of the density", "program": "our DFT code", "known_error": "In our tests on over 100 crystals, our DFT code's and VASP's mean charges of an element differed by 0.01 e in the median, and by about 0.3 e at most, in perchlorates, where our DFT code's match a calculation with all the electrons."}, "notes": ["A Bader charge is not an oxidation state: in a salt it's usually smaller, and in an alloy it also counts how the atoms share the space.", "Our own script averages the atoms' charges, and gives any maximum of the density on a bond between two like atoms of a non-metal or metalloid to those atoms.", "Electrons between the atoms, as in an electride, count as an atom's unless the density has a maximum there.", "The values leave out spin–orbit coupling."], "caution": "The crystal's structure or ground state is in some doubt; see the notes after the results.", "values": {"mean_charges_e": {"Hf": 1.53, "Pd": -0.98, "Ga": -0.27}, "mean_basin_volumes_Å3": {"Hf": 13.8, "Pd": 19.4, "Ga": 16.2}}, "structure": {"cell": {"a": 4.045, "c": 4.011}, "sites": [["Hf", "1a", 0, 0, 0], ["Pd", "1c", 0.5, 0.5, 0], ["Ga", "2e", 0, 0.5, 0.5]], "relaxed_in": "r²SCAN", "starting_structure": "a calculated one from the Alexandria database"}, "ground_state": {"method": "r²SCAN", "program": "our DFT code", "energy_above_hull_meV_per_atom": 78, "magnetic_order": "none"}, "notes_on_the_results": {"notes": ["The remaining notes are on the crystal's structure and ground state.", "The crystal lies 78 meV per atom above another structure of this formula, one from Alexandria in space group Pnma."]}, "run_times": {"this_property": ["Our DFT code, r²SCAN single point with Bader charges (4 atoms, 3,168 k-points): 19 s on 4 vCPUs (AMD EPYC)."]}}